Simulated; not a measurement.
{"formula": "AuSn5", "space_group": "Cmmm", "property": "optical response and colour of a metal", "method": {"name": "r²SCAN", "program": "dft", "known_error": "In our tests on 21 metals, its reflectance near 633 nm missed the measured one by 4 percentage points in the median, but by 19 to 28 in copper, TiN and AuAl₂, and in an earlier test by 38 in VN."}, "notes": ["The spectrum is that of independent particles, without local fields or spin–orbit coupling. The free electrons' damping isn't calculated, but taken as 0.1 eV. The transitions between bands are smeared by 0.1 eV, and their lifetimes, which would smooth peaks and dips, are left out.", "A reflectance is a flat surface's at normal incidence, and the colour is that of its mirror reflection in daylight. They and ε are means over polarisations. The film is free-standing and has that mean ε, and the sunlight is AM1.5G. The sphere is far smaller than the wavelength, and a value for a range is a mean over photon energy.", "The lowest plasmon is taken as the first energy at which ε₁ rises through zero with an ε₂ under 2, or under 5 if that zero is sharp. The strongest peak of energy loss can lie far higher. Over 8 eV ε₁ often grazes zero, so the plasmon can be many eV wide, and another zero could have counted. Its energy hasn't been tested against measurement.", "The remaining notes are on the crystal's structure and ground state.", "r²SCAN puts grey tin, the reference for Sn, about 0.1 eV per atom too far below white tin, the metal (against the real difference in Mehl et al., arXiv:2010.07168). So a metal's formation energy can be about 0.1 eV too high for each Sn atom, as our fit to measured intermetallics also finds, with a wide scatter. That changes its energy above the hull only where elemental Sn is a competing phase."], "caution": "The crystal's structure or ground state is in some doubt; see the notes after the results.", "structure": {"cell": {"a": 4.821, "b": 16.087, "c": 3.979}, "sites": [["Au", "2a", 0, 0, 0], ["Sn", "2c", 0.5, 0, 0.5], ["Sn", "4i", 0, 0.3154, 0], ["Sn", "4j", 0, 0.1353, 0.5]], "relaxed_in": "r²SCAN", "starting_structure": "a calculated one from the Alexandria database"}, "values": {"unscreened_plasma_energy_of_free_electrons_eV": 8.4, "least_unscreened_plasma_energy_over_polarisations_eV": 7.14, "polarisation_of_plasmon_and_onset": "along a", "lowest_plasmon_eV": 12.93, "interband_onset_eV": null, "reflectance_percent": {"450 nm": 84, "550 nm": 83, "633 nm": 82, "650 nm": 83}, "permittivity_at_633_nm": {"ε1": -33, "ε2": 25}, "interband_ε2": {"0.5 eV": 164, "0.75 eV": 101, "1 eV": 69, "1.25 eV": 44, "1.5 eV": 33, "2 eV": 24, "3 eV": 8.5, "5 eV": 2.6}, "plasmonic_quality_−ε1/ε2_at_633_nm": 1.3, "colour_CIELAB": {"L*": 93, "a*": 0, "b*": -1, "C*": 1}, "sunlight_absorbed_by_an_opaque_piece_percent": 15, "daylight_through_a_10_nm_film_percent": 12, "width_of_hyperbolic_range_eV": 0.0, "absorption_of_a_small_sphere_in_water_um2_per_um3": {"400 to 700 nm": 5.5, "700 to 1350 nm": 1.4}, "mean_interband_ε2_from_800_to_2500_nm": 75}, "ground_state": {"method": "r²SCAN", "program": "dft", "energy_above_hull_meV_per_atom": 229, "magnetic_order": "none"}, "notes_on_the_results": {"notes": ["The free electrons' plasma energy is 8.40 eV (9.5 along a, 7.1 along b and 8.4 along c). The plasmon is given for light polarised along a, where the crystal conducts best. With the transitions between bands, the lowest plasmon lies at 12.93 eV, where that polarisation's ε₁ rises through zero and ε₂, with the free electrons' part, is 0.41.", "For light polarised along a, the ε₂ of the transitions between bands is already over 1 at 0.3 eV, the lowest energy that is looked at, so no onset is given. A clear window, in which it stays under 1 just above the plasmon, is looked for only where the plasmon lies under 5 eV.", "At 633 nm, by axis, ε is −41 + 18i along a, −34 + 30i along b and −23 + 26i along c. Depending on the polarisation, it reflects 89% along a, 81% along b and 76% along c, a contrast of 12 points by the unrounded values.", "The absorption of a small sphere of it in water has no strong, clear peak between 0.5 and 5 eV, but rises to 103 μm² per μm³ by 5 eV. The sphere's plasmon needs ε₁ near −3.5 and a small ε₂.", "The remaining notes are on the crystal's structure and ground state.", "Started from a learned potential's guess instead, DFT relaxes the crystal into another form, with space group Cmmm and 25.46 Å³ per atom, which is 7 meV per atom lower, and which the energy above the hull doesn't count."]}, "run_times": {"this_property": ["r²SCAN single point with independent-particle optics (6 atoms, 384 k-points, 192-point k-mesh for the optics, 91 bands, k·p interpolation between the k-points): 82 s on 4 vCPUs (Intel Xeon)."]}}